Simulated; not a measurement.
{"formula": "Cs2NaAsCl6", "space_group": "Fm-3m", "property": "refractive index and optical absorption", "method": {"name": "r²SCAN+rVV10 by independent particles, moved to HSE06's gap, without excitons, local fields, phonons or spin–orbit coupling", "program": "dft", "known_error": "In our tests on 54 crystals with direct gaps over 1.2 eV, it missed the refractive index measured below the gap by 3% on average, while Abbe numbers were about a quarter too high, and absorption near the edge was often only half the measured."}, "notes": ["The onsets share the error of HSE06's gap. In our tests on 150 semiconductors to which it gave 1 to 4 eV, HSE06 missed the measured gap by 0.3 eV on average, and was up to about 1 eV too narrow in ionic ones.", "The remaining notes are on the crystal's structure and ground state.", "The gap of a halide in r²SCAN+rVV10 is typically 25 to 35% too narrow, by our tests."], "structure": {"cell": {"a": 10.423}, "sites": [["Cs", "8c", 0.25, 0.25, 0.25], ["Na", "4a", 0, 0, 0], ["As", "4b", 0.5, 0.5, 0.5], ["Cl", "24e", 0.2608, 0, 0]], "relaxed_in": "r²SCAN+rVV10", "starting_structure": "a calculated one from the Open Quantum Materials Database"}, "values": {"refractive_index_at_long_wavelengths": 1.9, "electronic_permittivity": 3.6, "refractive_index_at_589_nm": 1.96, "abbe_number": 19, "onset_of_direct_absorption_at_1_per_μm_eV": 4.14, "onset_above_band_gap_eV": 0.2, "onset_of_direct_absorption_at_10_per_μm_eV": 4.22, "direct_absorption_at_589_nm_per_μm": 0, "efficiency_of_an_ideal_solar_cell_0.5_μm_thick_by_direct_absorption_percent": 0.0}, "ground_state": {"method": "r²SCAN+rVV10", "program": "dft", "energy_above_hull_meV_per_atom": 11, "magnetic_order": "none"}, "notes_on_the_results": {"notes": ["Every transition is moved up by 0.61 eV, which makes the least direct gap 4.14 eV, as in HSE06. The band gap in HSE06 is 3.94 eV, and without phonons nothing is absorbed between the two.", "The transition across r²SCAN+rVV10's least direct gap, at L, is allowed: its Kane energy 2|p|²/m is 1.90 eV, as a mean over polarisations.", "Up to 11 eV, the mean ε₂, smoothed by 0.1 eV, has peaks of 3.0 at 4.5 eV, 5.6 at 5.0 eV, 5.6 at 6.5 eV and 4.5 at 9.3 eV."]}, "run_times": {"this_property": ["HSE06 single point with band energies (10 atoms, 16 k-points, bands at 2 k-points): 10 s on 16 vCPUs (Intel Xeon).", "r²SCAN+rVV10 single point with independent-particle optics (10 atoms, 4×4×4 k-mesh, 93 bands, k·p interpolation between the k-points): 36 s on 4 vCPUs (Intel Xeon).", "r²SCAN+rVV10 single point with independent-particle optics (10 atoms, 4×4×4 k-mesh, 1 k-point for the optics, 25 empty bands): 24 s on 4 vCPUs (Intel Xeon).", "Together these used 6.7 vCPU-minutes."]}}